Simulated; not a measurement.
{"formula": "TiNbZnSn", "space_group": "Pmmm", "property": "Bader charges", "method": {"name": "r²SCAN, with Bader's analysis of the density", "program": "our DFT code", "known_error": "In our tests on over 100 crystals, our DFT code's and VASP's mean charges of an element differed by 0.01 e in the median, and by about 0.3 e at most, in perchlorates, where our DFT code's match a calculation with all the electrons."}, "notes": ["A Bader charge is not an oxidation state: in a salt it's usually smaller, and in an alloy it also counts how the atoms share the space.", "Our own script averages the atoms' charges, and gives any maximum of the density on a bond between two like atoms of a non-metal or metalloid to those atoms.", "Electrons between the atoms, as in an electride, count as an atom's unless the density has a maximum there.", "The values leave out spin–orbit coupling."], "structure": {"cell": {"a": 3.96, "b": 4.058, "c": 4.308}, "sites": [["Ti", "1a", 0, 0, 0], ["Nb", "1f", 0.5, 0.5, 0], ["Zn", "1g", 0, 0.5, 0.5], ["Sn", "1d", 0.5, 0, 0.5]], "relaxed_in": "r²SCAN", "starting_structure": "a calculated one from the Alexandria database"}, "values": {"mean_charges_e": {"Ti": 1.06, "Nb": 0.27, "Zn": -0.5, "Sn": -0.82}, "mean_basin_volumes_Å3": {"Ti": 11.7, "Nb": 18.3, "Zn": 16.3, "Sn": 23.0}}, "ground_state": {"method": "r²SCAN", "program": "our DFT code", "energy_above_hull_meV_per_atom": 77, "magnetic_order": "none"}, "run_times": {"this_property": ["Our DFT code, r²SCAN single point with Bader charges (4 atoms, 2,904 k-points): 29 s on 4 vCPUs (AMD EPYC)."]}}